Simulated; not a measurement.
{"material": "amorphous Hf₆₀Si₂₁Al₁₉ oxide", "family": "amorphous high-κ oxides", "design": {"base": "Hf", "second": "Al", "second_percent": 19, "third": "Si", "third_percent": 21, "fourth": null, "fourth_percent": 0, "nitrogen": 0}, "nominal_atomic_percent": {"Al": 6.54, "Hf": 20.65, "O": 65.58, "Si": 7.23}, "method": "One cell of this glass, which learned potentials quenched from the melt and DFT then relaxed. One cell's values scatter about the glass's. Springs kept the hot anions from pairing. So fast a quench leaves more disorder than a real glass has, and the composition may really crystallise or unmix. VASP then calculated the cells in r²SCAN+rVV10 at one k-point, without spin. A cell counts as relaxed if no force is over 0.15 eV/Å. A learned potential proposes how the ions follow a strain or a field, and directions in which it slides are pinned. That can leave one cell's modulus a fifth too high. The moduli are Voigt's averages, an upper bound. Neighbours are counted within 1.32 times the cation's usual distance to its three nearest anions, and their means are over the cations. The mean bond length averages each kind of bond's median. The formation energy is from the elements' crystals and molecules, whose runs had their own cutoff and k-meshes, with no correction. The electrons' responses are plain r²SCAN's. The spectrum is of independent electrons on a finer mesh, with the empty bands raised by HSE06's shift. Tauc's line is fitted where α is 30,000 to 200,000 per cm, and no gap is given where it ends well below the cells' lowest transitions. The index is at 633 nm, from ε∞ in a finite field, with that spectrum's dispersion.", "check_against_measurements": {"summary": "Against measurements on dense films and bulk glasses of oxides and oxynitrides, this method's mean error, and its root-mean-square error in a change, were: density 1% low and 5% (45 cases); Young's modulus 18% low and 21% (29 cases); index 1% high and 3% (34 cases); dielectric constant κ 3% low and 37% (76 cases); Tauc gap 13% low and 23% (31 cases, and 1 with no value). Over amorphous materials of all sorts, they were 1% high and 2% for 50 bond lengths, and 1% high and 13% for 53 coordination numbers. No formation energy or thermal conductivity was compared.", "properties": {"density": {"bar": "met", "least_change_taken_as_resolved": "12%"}, "Young's modulus": {"bar": "missed, with an error in a change of 21% (23% among films), against a bar of 11% and 64% for predicting no change", "least_change_taken_as_resolved": "26%"}, "refractive index": {"bar": "missed, with an error in a change of 4.1% among films, against a bar of 3.5% and 19% for predicting no change", "least_change_taken_as_resolved": "7%"}, "dielectric constant κ": {"bar": "missed, with an error in a change of 37% (45% among films), against a bar of 15% and 90% for predicting no change", "least_change_taken_as_resolved": "57%"}, "Tauc gap": {"bar": "missed, with an error in a change of 23%, against a bar of 9% and 39% for predicting no change", "least_change_taken_as_resolved": "26%"}, "mean bond length": {"bar": "missed, with an error in a change of 2.7% among films, against a bar of 2% and 22% for predicting no change", "least_change_taken_as_resolved": "4%"}, "mean coordination number": {"bar": "missed, with an error in a change of 13% (15% among films), against a bar of 10% and 69% for predicting no change", "least_change_taken_as_resolved": "17%"}}}, "atoms_in_the_cell": {"Al": 6, "Hf": 20, "O": 63, "Si": 7}, "density_g_per_cm3": 6.911, "youngs_modulus_gpa": 125.682, "mean_coordination": 5.424, "mean_bond_length_angstrom": 1.982, "formation_energy_ev_per_atom": -3.451, "bulk_modulus_gpa": 108.667, "shear_modulus_gpa": 48.072, "failures": [], "structure_from_the_learned_potential": {"cubic_cell_side_angstrom": 10.615, "positions_angstrom": {"Al": [[0.038, 4.305, 4.123], [3.025, 9.246, 6.93], [5.282, 2.64, 0.169], [6.366, 10.044, 7.559], [9.402, 10.156, 8.262], [6.868, 3.954, 8.184]], "Hf": [[9.934, 3.929, 0.204], [1.86, 0.142, 9.241], [7.17, 1.843, 5.45], [10.171, 6.939, 2.669], [0.679, 7.767, 6.603], [2.673, 4.953, 2.327], [1.41, 2.039, 1.678], [2.379, 7.882, 0.289], [10.202, 2.894, 7.477], [5.693, 7.285, 8.088], [5.567, 5.53, 4.843], [5.295, 9.57, 4.735], [8.411, 7.49, 10.605], [6.91, 0.461, 2.21], [7.575, 4.021, 2.709], [9.867, 10.351, 0.821], [9.885, 1.049, 4.066], [4.505, 2.552, 3.635], [8.579, 8.603, 5.356], [1.703, 9.327, 3.742]], "O": [[1.297, 6.04, 7.29], [2.764, 0.382, 7.187], [3.939, 4.625, 3.896], [10.594, 8.25, 4.473], [4.728, 1.161, 9.992], [0.069, 0.737, 8.476], [7.436, 7.005, 8.976], [9.566, 8.475, 1.507], [5.558, 7.49, 4.148], [6.545, 5.743, 2.904], [7.802, 0.499, 8.262], [10.187, 1.964, 0.894], [9.322, 4.96, 3.171], [1.136, 5.588, 3.522], [8.336, 7.409, 3.653], [3.472, 9.511, 10.173], [9.115, 9.268, 9.752], [5.928, 0.388, 6.198], [0.35, 4.287, 9.002], [5.937, 2.384, 1.812], [0.791, 0.211, 2.554], [1.371, 2.538, 6.733], [7.489, 5.379, 5.477], [2.288, 8.432, 5.554], [7.898, 0.766, 0.283], [4.524, 4.227, 0.235], [9.659, 6.045, 0.731], [6.748, 9.255, 3.32], [8.259, 2.282, 3.608], [8.072, 3.915, 0.845], [3.62, 9.808, 3.78], [9.868, 9.206, 6.91], [1.102, 4.073, 1.234], [8.884, 0.092, 2.538], [5.03, 6.256, 6.548], [1.785, 8.77, 8.068], [8.429, 10.539, 5.043], [1.434, 8.026, 2.206], [9.176, 1.988, 6.07], [5.669, 5.098, 8.696], [1.347, 6.592, 9.871], [1.005, 9.597, 0.019], [4.703, 8.927, 6.857], [7.102, 8.621, 6.726], [6.958, 7.622, 1.304], [6.514, 2.958, 6.862], [2.084, 1.573, 10.501], [6.156, 3.472, 4.336], [8.515, 4.559, 7.746], [6.634, 2.734, 9.529], [2.953, 4.706, 8.873], [4.234, 6.886, 9.562], [9.395, 6.846, 6.399], [5.788, 0.899, 3.883], [0.484, 2.693, 3.64], [10.092, 4.425, 5.813], [3.299, 6.486, 1.377], [3.191, 2.864, 2.189], [5.83, 9.441, 9.129], [5.584, 10.079, 1.137], [3.311, 1.868, 5.034], [9.092, 2.581, 9.241], [1.073, 0.371, 5.127]], "Si": [[8.816, 5.347, 6.338], [4.948, 10.208, 10.297], [2.123, 1.34, 5.979], [6.801, 7.486, 2.93], [7.829, 1.61, 9.532], [4.308, 5.228, 9.596], [1.512, 5.429, 8.753]]}}, "structure_relaxed_by_dft": {"cubic_cell_side_angstrom": 10.585, "positions_angstrom": {"Al": [[0.035, 4.3, 4.115], [3.011, 9.198, 6.922], [5.244, 2.638, 0.183], [6.336, 10.019, 7.549], [9.374, 10.139, 8.223], [6.881, 3.96, 8.207]], "Hf": [[9.906, 3.921, 0.196], [1.881, 0.151, 9.207], [7.152, 1.825, 5.442], [10.138, 6.912, 2.643], [0.667, 7.752, 6.574], [2.669, 4.942, 2.312], [1.405, 2.038, 1.674], [2.379, 7.851, 0.258], [10.166, 2.88, 7.455], [5.682, 7.271, 8.057], [5.532, 5.509, 4.84], [5.282, 9.551, 4.732], [8.383, 7.482, 10.567], [6.94, 0.474, 2.245], [7.531, 3.986, 2.682], [9.861, 10.315, 0.804], [9.867, 1.042, 4.072], [4.499, 2.546, 3.623], [8.54, 8.582, 5.31], [1.7, 9.291, 3.709]], "O": [[1.287, 6.017, 7.249], [2.764, 0.366, 7.17], [3.924, 4.601, 3.882], [10.551, 8.25, 4.444], [4.709, 1.157, 9.968], [0.068, 0.747, 8.462], [7.441, 6.982, 8.924], [9.526, 8.449, 1.49], [5.538, 7.475, 4.144], [6.507, 5.711, 2.9], [7.773, 0.498, 8.233], [10.155, 1.96, 0.878], [9.284, 4.913, 3.145], [1.133, 5.577, 3.512], [8.313, 7.356, 3.627], [3.471, 9.492, 10.159], [9.095, 9.247, 9.707], [5.889, 0.401, 6.202], [0.365, 4.24, 8.966], [5.92, 2.4, 1.825], [0.819, 0.212, 2.533], [1.373, 2.536, 6.722], [7.444, 5.397, 5.498], [2.281, 8.411, 5.532], [7.877, 0.759, 0.295], [4.49, 4.228, 0.248], [9.626, 6.03, 0.721], [6.767, 9.226, 3.341], [8.189, 2.217, 3.545], [8.037, 3.91, 0.818], [3.614, 9.782, 3.75], [9.838, 9.205, 6.864], [1.096, 4.074, 1.236], [8.907, 0.061, 2.548], [4.975, 6.241, 6.538], [1.773, 8.731, 8.067], [8.371, 10.53, 5.044], [1.418, 7.993, 2.182], [9.186, 1.992, 5.996], [5.67, 5.104, 8.691], [1.348, 6.53, 9.845], [1.013, 9.561, 10.585], [4.691, 8.908, 6.855], [7.073, 8.602, 6.701], [6.915, 7.595, 1.287], [6.578, 2.947, 6.885], [2.081, 1.579, 10.471], [6.145, 3.461, 4.356], [8.517, 4.578, 7.76], [6.595, 2.728, 9.531], [2.966, 4.674, 8.81], [4.193, 6.882, 9.528], [9.362, 6.852, 6.374], [5.771, 0.889, 3.887], [0.468, 2.686, 3.632], [10.05, 4.424, 5.795], [3.306, 6.486, 1.384], [3.191, 2.84, 2.171], [5.825, 9.409, 9.125], [5.58, 10.081, 1.173], [3.307, 1.852, 5.018], [9.043, 2.579, 9.204], [1.076, 0.368, 5.111]], "Si": [[8.786, 5.351, 6.339], [4.948, 10.179, 10.297], [2.122, 1.334, 5.971], [6.773, 7.453, 2.918], [7.787, 1.605, 9.513], [4.293, 5.222, 9.567], [1.517, 5.387, 8.705]]}}, "run_times": ["melt and quench on the learned potential PET-MAD-S 1.6 (with VASP's single points, to correct its pressure), 6 runs (96 to 102 atoms): 6,783 to 8,876 s each on 4 vCPUs (AMD EPYC).", "r²SCAN+rVV10 relaxation in VASP, 6 runs (96 to 102 atoms): 219 to 592 s each on 16 vCPUs (AMD EPYC, Intel Xeon).", "r²SCAN response to a field in VASP, 4 runs (96 to 102 atoms): 709 to 2,351 s each on 16 vCPUs (AMD EPYC, Intel Xeon).", "r²SCAN+rVV10 force constants in VASP, 4 runs (96 to 102 atoms): 516 to 931 s each on 16 vCPUs (AMD EPYC, Intel Xeon).", "r²SCAN+rVV10 elastic constants in VASP, with no result: 1,104 s on 16 vCPUs (AMD EPYC).", "HSE06 levels in VASP, 4 runs (96 to 102 atoms): 161 to 242 s each on 16 vCPUs (AMD EPYC).", "r²SCAN optical spectrum in VASP, 4 runs (96 to 102 atoms): 413 to 961 s each on 16 vCPUs (AMD EPYC, Intel Xeon).", "r²SCAN+rVV10 elastic constants in VASP, 5 runs (96 to 102 atoms): 787 to 1,695 s each on 16 vCPUs (AMD EPYC, Intel Xeon)."]}